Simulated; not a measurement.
{"formula": "PdIn", "space_group": "P2_13", "property": "orbital make-up of the electronic states", "method": {"name": "r²SCAN, with Löwdin's projections of the states", "program": "our DFT code", "known_error": "In our tests on 61 crystals, our DFT code and VASP agreed within 0.05 eV on a centre and 1 point on a share nine times in ten, but another choice of orbitals often changes a share by 10 to 60% of itself, and typically moves a centre by 0.1 eV, or by 0.3 for an early metal's d and 0.7 for a metal's p."}, "notes": ["Our DFT code projects the states on free atoms' orbitals, made orthogonal by Löwdin's method, and our own script averages over energy, so counts and shares are approximate.", "A shell's centre is the mean energy of the middle 80% of its filled states, over all its element's atoms, and its marks are the means around their 10% and 90% points. Its count includes its share of the bonds, so a formally empty shell has one too.", "Energies are from the Fermi level, and states are counted down to −12 eV, or −17 for In 5s and In 5p. A shell may have gaps between its marks, so its centre is a mean and needn't be a level. Weight in a distant band can pull a mark far out, and the centre too.", "Densities of states are of both spins, and are converged to about 5%, except beside narrow peaks and in dips. Those at the Fermi level are averaged over about 0.1 eV, so beside a steep edge they take in its tail.", "The rest of the states lies in shells that aren't named, such as most elements' outer s, or in no orbital, as between the atoms. Most metals' empty p shells aren't projected on, so their neighbours' counts and shares take in part of that weight.", "These states are calculated without spin–orbit coupling, which would split In 5p."], "values": {"filled_shells": {"Pd 4d": {"electrons_per_atom": 9.3, "centre_eV": -3.05, "lower_mark_eV": -4.5, "upper_mark_eV": -1.8}, "In 5s": {"electrons_per_atom": 1.0, "centre_eV": -6.01, "lower_mark_eV": -8.6, "upper_mark_eV": -1.2}, "In 5p": {"electrons_per_atom": 2.0, "centre_eV": -3.54, "lower_mark_eV": -7.3, "upper_mark_eV": -0.5}}, "states_at_the_fermi_level_per_eV_per_atom": 0.32, "mean_states_per_eV_per_atom_in_ranges_from_the_fermi_level": {"−1.5 to 0 eV": 0.42, "−0.3 to 0 eV": 0.41, "0 to 0.3 eV": 0.23, "0 to 1.5 eV": 0.23}, "shares_at_the_fermi_level_percent": {"In 5p": 48, "Pd 4d": 29, "In 5s": 15, "the rest": 8}, "states_at_the_fermi_level_per_eV_per_atom_of_its_element": {"Pd 4d": 0.19, "In 5s": 0.095, "In 5p": 0.31}}, "structure": {"cell": {"a": 5.229}, "sites": [["Pd", "4a", 0.1036, 0.1036, 0.1036], ["In", "4a", 0.4074, 0.4074, 0.4074]], "relaxed_in": "r²SCAN", "starting_structure": "a calculated one from the Alexandria database"}, "ground_state": {"method": "r²SCAN", "program": "our DFT code", "energy_above_hull_meV_per_atom": 0, "magnetic_order": "none"}, "notes_on_the_results": {"notes": ["Within 1.5 eV of the Fermi level the density of states, per eV and atom and averaged over about 0.1 eV, is highest (0.54) at −1.25 eV. Within 1.5 eV of the Fermi level it is lowest (0.13) at +0.50 eV."]}, "run_times": {"this_property": ["Our DFT code, r²SCAN single point with density of states (8 atoms, 7×7×7 k-mesh, 13×13×13 k-mesh for the density of states): 50 s on 4 vCPUs (AMD EPYC)."]}}